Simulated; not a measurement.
{"formula": "CuI", "space_group": "P-3m1", "property": "electric field gradients and quadrupole couplings", "method": {"name": "r²SCAN+rVV10", "program": "dft", "known_error": "In our tests on 74 crystals, 83 quadrupole couplings of various elements lay typically 10% from the measured ones, and within 25% four times in five, though small ones can be far off."}, "notes": ["The gradients are for atoms at rest. Vzz is the tensor's principal value of largest size. A coupling is the size of eQVzz/h, for the isotope's tabulated quadrupole moment Q (Stone, IAEA, INDC(NDS)-0833, 2021).", "Spin–orbit coupling is left out, which can move the gradients at and beside I. In our tests it moved some heavy elements' by next to nothing, and Bi's in Bi₂Se₃ by over half.", "The remaining notes are on the crystal's structure and ground state.", "r²SCAN binds monovalent Cu in halides too weakly against divalent Cu and the metal, by 0.3 to 0.5 eV for each Cu atom in our tests against measurement. So it makes the real CuCl, CuBr and CuI unstable, and halides with less Cu too stable.", "r²SCAN+rVV10 puts Cu's and Ag's filled d levels too high, so such a compound's gap is typically 1 to 2 eV too narrow, and can close.", "With spin–orbit coupling a gap in r²SCAN+rVV10 is usually too narrow, so it needn't be nearer the real one than the gap without."], "values": {"sites": {"Cu": {"Vzz_1e21_V_per_m2": 0.098, "asymmetry": 0.0, "Vzz_axis": "along c (towards a neighbouring I)", "isotope": "63Cu", "quadrupole_coupling_size_MHz": 0.52, "highest_NQR_line_MHz": 0.26}, "I": {"Vzz_1e21_V_per_m2": 19.3, "asymmetry": 0.0, "isotope": "127I", "quadrupole_coupling_size_MHz": 321, "highest_NQR_line_MHz": 96.2}}}, "structure": {"cell": {"a": 4.095, "c": 7.211}, "sites": [["Cu", "2d", "1/3", "2/3", 0.0927], ["I", "2d", "1/3", "2/3", 0.7356]], "relaxed_in": "r²SCAN+rVV10", "starting_structure": "a calculated one from the Open Quantum Materials Database"}, "ground_state": {"method": "r²SCAN+rVV10", "program": "dft", "energy_above_hull_meV_per_atom": 13, "magnetic_order": "none"}, "notes_on_the_results": {"notes": ["By Löwdin's projections, Cu's d orbitals hold 9.90 electrons, and dxy + dx²−y² − (dxz + dyz)/2 − dz² is +0.04, with z along the axis of Vzz. These counts move charge from anions to cations, so they compare only between sites with like neighbours, and to about 0.03 electron. A positive imbalance makes Vzz more positive, but uneven p orbitals, which aren't counted, often outweigh it."]}, "run_times": {"this_property": ["r²SCAN+rVV10 single point with electric field gradients (4 atoms, 405 k-points): 10 s on 4 vCPUs (AMD EPYC).", "r²SCAN+rVV10 single point (4 atoms, 405 k-points): 11 s on 4 vCPUs (AMD EPYC).", "Together these used 84 vCPU-seconds."]}}